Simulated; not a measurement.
{"series": "A molecule breaks one of a surface atom's bonds (the etchant: F₂; the proton's relay: none; the surface: Si₀.₅Ge₀.₅(100)-(2×1), with one F on each dimer atom; the site: 5; the atom's end groups: F₂; the atom's bonds to the solid: 2; the earlier steps: 1 × F₂; the kind of bond: one to the solid)", "what_changes": "the bond", "about": "These values are gathered from the members' own records, and the series may have further members that aren't given here. A pair of members is compared in the methods that have both. The methods disagree on it if two put it in opposite orders, each by more than any stated margin, and it's otherwise too close to tell if one is within that margin. Signs are counted likewise. A percentage is null where the mean size is within the margin. Agreement between methods doesn't show that they're right.", "quantities": [{"quantity": "the reaction energy, in eV", "methods_and_checks": ["Plane-wave PAW DFT on slabs in VASP 6.6.1, with no zero-point terms. A learned potential proposed the structures, r²SCAN+rVV10 converged them, and any other method is a single point on those. Where 17 saddles from the same search were set against experiments, mostly for small molecules on silicon and metals, r²SCAN+rVV10's energy from the gas was off by 0.38 eV on average (70% of their mean size), and too low in 16. Against seven measured activation energies of eliminations from silanes, halodisilanes and germanes in the gas, r²SCAN+rVV10 with zero-point terms was off by 0.18 eV on average (8%), and missed our mark on the changes between like reactions (0.28 eV off, or about 100% of their mean size). On those molecules ωB97M-V (7%) and CCSD(T) (5%) met our marks. The highest step of one atom's removal didn't predict the measured activation energies of eight whole etches of Si and SiO₂, and missed our mark. Three of those, all by halogens or their atoms, had a stage for which no path to a stable product was found, and the other five were off by 0.8 eV on average (about 80%). These checks, and any counts of repeated searches, are from calculations in our DFT code, another code. The quickest 26 of 28 steps that were searched afresh in both codes had the same sort of outcome, though in one a search found only a part of the path. Their r²SCAN+rVV10 barriers and other energies differed by a mean 0.018 eV (under 2%), and by at most 0.05 eV but for two reaction energies (0.13 and 0.28 eV), whose searches probably found different products. The other 2 weren't compared. RPBE has no dispersion term, so can put a state that dispersion binds, as it does a large adsorbed molecule, far too high. The methods' agreement is therefore also counted without it."], "members": [{"member": "to *Ge (a back bond)", "note": "Its own record lists a doubt. A search for the etchant's first reaction there has a record of its own. It's to the lowest product found. The first search's product gives -6.02 eV in r²SCAN+rVV10. In the lowest product one of the etchant's atoms bridges two others.", "r²SCAN+rVV10": -6.18, "HSE06-D3(BJ)": -5.84, "rev-vdW-DF2": -5.77, "RPBE": -5.13}, {"member": "to *Si (a back bond)", "note": "Its own record lists a doubt. A search for the etchant's first reaction there has a record of its own. It's to the lowest product found.", "r²SCAN+rVV10": -6.83, "HSE06-D3(BJ)": -6.53, "rev-vdW-DF2": -6.43, "RPBE": -5.83}], "agreement": {"margin": 0.03, "all methods but RPBE": {"on_each_member's_sign": {"agree": 2, "disagree": 0}, "on_each_pair's_order": {"agree": 1, "disagree": 0}}, "all methods": {"on_each_member's_sign": {"agree": 2, "disagree": 0}, "on_each_pair's_order": {"agree": 1, "disagree": 0}}, "HSE06-D3(BJ) against r²SCAN+rVV10": {"on_each_member's_sign": {"agree": 2, "disagree": 0}, "on_each_pair's_order": {"agree": 1, "disagree": 0}, "mean_difference": 0.32, "mean_absolute_difference_as_percent_of_the_mean_size": 4.9, "mean_absolute_difference_in_changes_between_members_as_percent_of_their_mean_size": 6.2}, "rev-vdW-DF2 against r²SCAN+rVV10": {"on_each_member's_sign": {"agree": 2, "disagree": 0}, "on_each_pair's_order": {"agree": 1, "disagree": 0}, "mean_difference": 0.405, "mean_absolute_difference_as_percent_of_the_mean_size": 6.2, "mean_absolute_difference_in_changes_between_members_as_percent_of_their_mean_size": 1.5}, "RPBE against r²SCAN+rVV10": {"on_each_member's_sign": {"agree": 2, "disagree": 0}, "on_each_pair's_order": {"agree": 1, "disagree": 0}, "mean_difference": 1.02, "mean_absolute_difference_as_percent_of_the_mean_size": 15.8, "mean_absolute_difference_in_changes_between_members_as_percent_of_their_mean_size": 7.7}}}]}